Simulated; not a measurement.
{"defect": "interstitial H", "place": "5.6 Å into the Si from interface 1, Si(001) under Si₂N₂O", "stack": "Si₂N₂O on Si(001)", "series": ["interstitial H in a stack of Si₂N₂O on Si(001), by its depth at interface 2, Si(001) under Si₂N₂O"], "model": "The clean cell has 244 atoms and is 11.5 × 11.5 Å in the plane. It repeats 18 Å of Si and 10 Å of amorphous Si₂N₂O, with no vacuum. In the plane the Si has r²SCAN's lattice constant (a = 5.444 Å). The film is one small, fully bonded network of about 2.9 g/cm³, which stands in for the glass. The channel's atoms with one, two and three bonds to O or N number 2, 6 and 1 at interface 1, and 2, 6 and 1 at interface 2. The cell is one of 48 networks that were annealed by switching bonds under a model of springs, with eight H atoms on chosen sorts of site. The learned potential PET-MAD relaxed the lowest, and r²SCAN chose among eight for a low energy, a clean gap, a small field in the channel and a usual density. The first choice broke bonds as it aged, and this is a later one. The cell was aged until 47 anneals and pushes with PET-MAD proposed nothing that r²SCAN put 0.01 eV lower. r²SCAN then relaxed its atoms and its period. A real interface has many local structures, and this is only one.", "method": "Plane-wave PAW DFT in our DFT code, with waves that fade out about a cutoff of 510 eV and end at 561, the one k-point (¼, ¼, ¼) and 0.01 eV of Gaussian smearing. The meta-GGA r²SCAN and the screened hybrid HSE06 each relaxed all the atoms, at a fixed lattice. The learned potential PET-MAD, which knows no charge, relaxed 60 starts near this site and proposed 22 forms. Rough neutral single points, and then the relaxed states' orbitals, suggested which charges could be stable with the Fermi level between about -0.3 and 1.4 eV on HSE06's scale below. No charge past ±4 was tried, nor past ±2 in a cell that differs from the clean one only by an O atom or an added H. r²SCAN relaxed the likeliest forms, and some that were built by rule, with the charge +1, 0 or −1. In each charge that it held, it also relaxed any new form among the lowest two that another learned potential found from those forms and 32 or more distortions. That search had two rounds, whose starts and forms are counted together, repeats included. The second had more and other distortions, and handed up to twice as many forms to r²SCAN. HSE06 relaxed the lowest of them and further starts, with the charge +1, 0 or −1. Each charge's lowest state was then solved again, in every functional, with a free spin and a search for lower electronic states. A charge counts only if it stays at the defect. Its periodic images are removed by this study's own solution of Komsa and Pasquarello's model, with a Gaussian charge and a fitted dipole between layers of calculated permittivity, lined up at the far atoms. As a check, HSE06 relaxed each state again in a cell of twice the area, without that search. A layer's band edges are calculated apart, in the same functional on a k-mesh, and lined up by the potential at its inner atoms. They are the bulk material's, and lack a thin layer's confinement, though a monolayer's are those of the lone sheet. A crystal's have r²SCAN's shift from spin–orbit coupling, which nothing else has, and a glass's lie in the tails of its bands. No energy has vibrations or temperature.", "known_errors": "Against 10 measured levels of dangling bonds at Si and SiC under SiO₂, HSE06 was 0.58 eV off on average (28% of the gap). That failed our check, as it did no better between like cases than predicting no change. On Si its +1/0 levels were on average 0.31 eV too low (28%), and its 0/−1 levels 0.13 eV too high (12%). On SiC those of a C adatom over a second-layer C, which may not be the measured centre, were 2.01 eV too high (62%). Against 46 measured levels of main-group defects in bulk crystals, placed in the middle of such stacks' channels, HSE06 gave a value for 43, and was 0.13 eV off on average (7% of the gap). That missed our marks, but beat predicting no change between like cases. Against 24 measured levels of transition metals placed likewise, HSE06 was 0.18 eV off on average (13% of the gap). That passed our check. Against 9 measured levels in insulators, which are less surely assigned, HSE06 gave a value for 7, and was 0.54 eV off on average (8% of the insulator's calculated gap), mostly too low. That missed our marks, but beat predicting no change between like cases. Against 36 measured valence offsets at insulators, HSE06 was 0.73 eV off on average (36% of their size), mostly too low. That missed our marks, but beat predicting no change between like cases. HSE06's isotropic hyperfine couplings were a median of 22% from 9 measured ones. That missed our marks, but beat predicting no change between like cases. A 4×4 k-mesh moved r²SCAN's formation energies of seven defects by up to 0.03 eV (about 1%) in a stack on Si that is 12 Å wide, and a Si vacancy's by 0.18 eV (about 5%) in one of 11 Å. The search for forms had one round unless the method says two, and it can miss a lower one, above all in a glass. After one round, a harder search put some charge over 0.1 eV lower in r²SCAN in 18 of 70 random defects, by 0.55 eV on average (19% of those formation energies) and up to 1.3. After two, a third round did so in 8 of 50 others, by 0.47 eV on average (23% of those formation energies) and up to 1.0. A state with fewer than two unpaired electrons had our DFT code's light search for lower electronic states, and its standard one lowered none of 180 such states. In 139 defects, VASP's r²SCAN levels on the same structures differed by 0.02 eV on average (0.8% of the first layer's HSE06 gap).", "notes": ["In charge −1 it lies 7.4 Å into the Si from interface 1, Si(001) under Si₂N₂O."], "conventions": "Edges, levels and orbitals count from each functional's own valence edge of Si, where that layer comes nearest to the defect. A formation energy has the Fermi level there, and exchanges atoms with H₂ molecules. Atoms keep their numbers in the clean stack. The near atoms' places count from the defect's centre, with z across the layers. Each is at its periodic image nearest that, so a bond may cross the cell's edge. An IAO charge is an atom's charge in our DFT code's intrinsic atomic orbitals. A distortion includes any shift of whole layers against each other, which so small a cell can exaggerate.", "band_edges_eV": {"HSE06": {"Si": {"valence": 0.0, "conduction": 1.13}, "amorphous Si₂N₂O": {"valence": -1.48, "conduction": 3.52}}, "HISS": {"Si": {"valence": 0.0, "conduction": 1.41}, "amorphous Si₂N₂O": {"valence": -1.78, "conduction": 4.11}}, "TASK": {"Si": {"valence": 0.0, "conduction": 1.0}, "amorphous Si₂N₂O": {"valence": -1.38, "conduction": 3.92}}, "r²SCAN": {"Si": {"valence": 0.0, "conduction": 0.76}, "amorphous Si₂N₂O": {"valence": -1.12, "conduction": 2.95}}, "G₀W₀ from HSE06, in the bulk crystal, on HSE06's scale, with no like correction to the defect's levels": {"known_error": "G₀W₀'s edges aren't shown to be better than the hybrids'. It has no vertex terms or vibrations, its gap of Si is 1.41 eV, or 26% over the 1.12 measured at room temperature, and a start from r²SCAN made seven crystals' gaps 6 to 15% narrower.", "Si": {"valence": -0.55, "conduction": 0.86}}}, "lowest held charges as the Fermi level rises through the gap of Si": {"HSE06": ["+1", "−1"], "HISS": ["+1", "−1"], "TASK": ["+1", "−1"], "r²SCAN": ["+1", "−1"]}, "charge_transition_levels": [{"charges": "+1/0", "eV": {"HSE06": 0.95, "HISS": 1.2, "TASK": 0.72, "r²SCAN": 0.63}, "against Si": {"in the gap": ["HSE06", "HISS", "TASK", "r²SCAN"]}, "in_HSE06": {"both_charges_can_be_the_lowest": false, "mass_weighted_distortion_angstrom_root_u": 1.0, "from the edges of Si, eV": {"over_valence": 0.95, "under_conduction": 0.18}, "from the edges of amorphous Si₂N₂O, eV": {"over_valence": 2.43, "under_conduction": 2.58}, "at the fixed atoms of charge 0": {"vertical_level_eV": 0.86, "relaxation_energy_eV": 0.09}, "eV in a cell of twice the area": 0.94}}, {"charges": "+1/−1", "eV": {"HSE06": 0.81, "HISS": 1.09, "TASK": 0.63, "r²SCAN": 0.57}, "against Si": {"in the gap": ["HSE06", "HISS", "TASK", "r²SCAN"]}, "in_HSE06": {"both_charges_can_be_the_lowest": true, "mass_weighted_distortion_angstrom_root_u": 4.8, "note": "The two charges differ in their bonds, so the distortion and any relaxation energy include that rebonding, which may have a barrier.", "from the edges of Si, eV": {"over_valence": 0.81, "under_conduction": 0.32}, "from the edges of amorphous Si₂N₂O, eV": {"over_valence": 2.29, "under_conduction": 2.71}, "eV in a cell of twice the area": 0.79}}, {"charges": "0/−1", "eV": {"HSE06": 0.67, "HISS": 0.97, "TASK": 0.53, "r²SCAN": 0.51}, "against Si": {"in the gap": ["HSE06", "HISS", "TASK", "r²SCAN"]}, "in_HSE06": {"both_charges_can_be_the_lowest": false, "mass_weighted_distortion_angstrom_root_u": 5.2, "note": "The two charges differ in their bonds, so the distortion and any relaxation energy include that rebonding, which may have a barrier.", "from the edges of Si, eV": {"over_valence": 0.67, "under_conduction": 0.45}, "from the edges of amorphous Si₂N₂O, eV": {"over_valence": 2.16, "under_conduction": 2.85}, "at the fixed atoms of charge −1": {"vertical_level_eV": 0.36, "relaxation_energy_eV": 0.31}, "eV in a cell of twice the area": 0.64}}], "U = E(q+1) + E(q−1) − 2E(q), in eV, by q": {"0": {"HSE06": -0.28, "HISS": -0.23, "TASK": -0.19, "r²SCAN": -0.12}}, "charge_states": [{"charge": "+1", "formation_energy_eV": {"HSE06": 0.8, "HISS": 0.61, "r²SCAN": 1.01}, "in_HSE06": {"net_spin_moment_mu_B": 0, "atoms": [{"atom": "H245", "bonds_angstrom": {"Si87": 1.597, "Si78": 1.602}, "bond_angles_degrees": [165.6], "iao_charge": -0.13}, {"atom": "Si78", "bonds_angstrom": {"H245": 1.602, "Si86": 2.326, "Si69": 2.337, "Si70": 2.343}, "bond_angles_degrees": [94.6, 99.8, 110.0, 115.8, 116.0, 116.5], "iao_charge": 0.23, "iao_charge_in_the_clean_stack": 0.0}, {"atom": "Si87", "bonds_angstrom": {"H245": 1.597, "Si99": 2.358, "Si77": 2.379, "Si97": 2.394}, "bond_angles_degrees": [97.7, 99.2, 105.4, 113.8, 117.8, 118.2], "iao_charge": 0.22, "iao_charge_in_the_clean_stack": 0.01}], "new_bonds_angstrom": {"Si78–H245": 1.6, "Si87–H245": 1.6}, "broken_bonds_angstrom": {"Si78–Si87": 3.17}, "largest_move_of_a_host_atom_angstrom": {"within 5 Å": 0.41, "beyond": 0.06}, "included_correction_for_periodic_images_eV": 0.08, "near_atoms_angstrom": {"H245": [-0.09, 0.02, 0.04], "Si78": [0.08, 1.21, -1.03], "Si87": [0.06, -1.3, 0.92], "Si86": [0.09, 2.9, 0.57], "Si77": [0.07, -2.92, -0.82], "Si69": [-1.91, 0.94, -2.23], "Si97": [-1.93, -1.06, 2.22], "Si99": [2.14, -1.08, 2.02], "Si70": [2.07, 0.92, -2.23], "Si95": [-1.82, 2.79, 1.94], "Si98": [2.03, 2.78, 1.89], "Si73": [-3.77, 0.91, -0.75], "Si85": [-3.77, -1.01, 0.69], "Si68": [-1.84, -2.86, -2.21], "Si106": [2.15, 0.9, 3.35], "Si105": [-1.85, 1.0, 3.53], "Si72": [2.01, -2.87, -2.17]}}, "change of HSE06's formation energy in a cell of twice the area, eV": -0.01, "higher_forms_without_the_electronic_search": {"r²SCAN": [{"eV_higher": 0.04, "net_spin_moment_mu_B": 0, "new_bonds_angstrom": {"Si68–H245": 1.59, "Si77–H245": 1.59}, "broken_bonds_angstrom": {"Si68–Si77": 3.11}}, {"eV_higher": 0.07, "net_spin_moment_mu_B": 0, "new_bonds_angstrom": {"Si51–H245": 1.58, "Si63–H245": 1.59}, "broken_bonds_angstrom": {"Si51–Si63": 3.16}}]}}, {"charge": "0", "formation_energy_eV": {"HSE06": 1.75, "HISS": 1.81, "r²SCAN": 1.64}, "in_HSE06": {"net_spin_moment_mu_B": 1, "atoms": [{"atom": "H245", "bonds_angstrom": {"Si87": 1.614, "Si78": 1.659}, "bond_angles_degrees": [173.4], "iao_charge": -0.11}, {"atom": "Si78", "bonds_angstrom": {"H245": 1.659, "Si86": 2.31, "Si69": 2.313, "Si70": 2.32}, "bond_angles_degrees": [94.2, 101.1, 106.0, 116.1, 116.2, 117.9], "iao_charge": 0.05, "iao_charge_in_the_clean_stack": 0.0}, {"atom": "Si87", "bonds_angstrom": {"H245": 1.614, "Si99": 2.346, "Si77": 2.368, "Si97": 2.37}, "bond_angles_degrees": [96.1, 102.3, 103.8, 112.9, 117.5, 119.3], "iao_charge": 0.07, "iao_charge_in_the_clean_stack": 0.01}], "new_bonds_angstrom": {"Si78–H245": 1.66, "Si87–H245": 1.61}, "broken_bonds_angstrom": {"Si78–Si87": 3.27}, "largest_move_of_a_host_atom_angstrom": {"within 5 Å": 0.48, "beyond": 0.09}, "hirshfeld_spins": {"Si78": 0.21, "Si87": 0.17}, "hyperfine_couplings_MHz": [{"atom": "Si87", "isotope": "Si-29", "isotropic": -144.0, "principal_values": [-198.5, -117.2, -116.4]}, {"atom": "Si78", "isotope": "Si-29", "isotropic": -122.6, "principal_values": [-188.1, -90.1, -89.4]}, {"atom": "H245", "isotope": "H-1", "isotropic": -53.2, "principal_values": [-67.6, -67.3, -24.6]}, {"atom": "Si69", "isotope": "Si-29", "isotropic": 8.7, "principal_values": [7.9, 8.3, 9.9]}], "localised_orbitals": [{"eV": 0.92, "spin": "up", "filling": 1.0, "share_on_the_near_atoms": 0.59, "largest_shares": {"Si78": 0.17, "Si87": 0.13, "H245": 0.09}}], "included_correction_for_periodic_images_eV": 0.0, "near_atoms_angstrom": {"H245": [0.0, 0.0, 0.0], "Si87": [0.06, -1.3, 0.96], "Si78": [0.08, 1.25, -1.08], "Si86": [0.09, 2.89, 0.55], "Si77": [0.07, -2.9, -0.79], "Si69": [-1.9, 0.97, -2.24], "Si97": [-1.93, -1.08, 2.23], "Si99": [2.13, -1.11, 2.03], "Si70": [2.07, 0.96, -2.25], "Si95": [-1.82, 2.78, 1.93], "Si98": [2.02, 2.76, 1.89], "Si73": [-3.76, 0.9, -0.76], "Si85": [-3.77, -1.01, 0.69], "Si68": [-1.83, -2.85, -2.2], "Si106": [2.16, 0.89, 3.34], "Si72": [2.0, -2.86, -2.15], "Si105": [-1.86, 0.99, 3.52]}}, "change of HSE06's formation energy in a cell of twice the area, eV": -0.01, "higher_forms_without_the_electronic_search": {"r²SCAN": [{"eV_higher": 0.07, "net_spin_moment_mu_B": 1, "new_bonds_angstrom": {"Si51–H245": 1.64, "Si61–H245": 1.6}, "broken_bonds_angstrom": {"Si51–Si61": 3.24}}, {"eV_higher": 0.2, "net_spin_moment_mu_B": 1, "new_bonds_angstrom": {"Si77–H245": 1.61}}, {"eV_higher": 0.27, "net_spin_moment_mu_B": 1, "new_bonds_angstrom": {"Si69–H245": 1.64}}]}}, {"charge": "−1", "formation_energy_eV": {"HSE06": 2.42, "HISS": 2.78, "r²SCAN": 2.15}, "in_HSE06": {"net_spin_moment_mu_B": 0, "atoms": [{"atom": "H245", "bonds_angstrom": {"Si77": 1.695}, "iao_charge": -0.24}], "new_bonds_angstrom": {"Si77–H245": 1.69}, "largest_move_of_a_host_atom_angstrom": {"within 5 Å": 0.32, "beyond": 0.06}, "localised_orbitals": [{"eV": 0.4, "spin": "both", "filling": 1.0, "share_on_the_near_atoms": 0.65, "largest_shares": {"H245": 0.17, "Si84": 0.15, "Si77": 0.08, "Si68": 0.05}}], "included_correction_for_periodic_images_eV": 0.07, "near_atoms_angstrom": {"Si78": [0.07, 0.85, -0.77], "Si87": [0.05, -0.95, 0.77], "H245": [0.11, -1.15, -1.84], "Si77": [0.07, -2.6, -0.97], "Si86": [0.08, 2.82, 0.52], "Si69": [-1.84, 0.89, -2.14], "Si97": [-1.88, -1.0, 2.18], "Si99": [2.07, -1.05, 1.99], "Si70": [2.0, 0.89, -2.14], "Si95": [-1.8, 2.82, 1.94], "Si98": [2.0, 2.79, 1.89], "Si73": [-3.77, 0.9, -0.75], "Si85": [-3.77, -1.0, 0.7], "Si106": [2.16, 0.92, 3.34], "Si105": [-1.86, 1.02, 3.52], "Si68": [-1.87, -2.91, -2.23], "Si72": [2.04, -2.92, -2.19]}}, "change of HSE06's formation energy in a cell of twice the area, eV": -0.04, "higher_forms_without_the_electronic_search": {"r²SCAN": [{"eV_higher": 0.06, "net_spin_moment_mu_B": 0, "new_bonds_angstrom": {"Si68–H245": 1.68}}, {"eV_higher": 0.1, "net_spin_moment_mu_B": 0, "new_bonds_angstrom": {"Si61–H245": 1.71}}]}}], "agreement_of_the_functionals": {"formation_energies_of_one_sign": "3 of 3"}, "run_times": ["r²SCAN relaxation in our DFT code, 31 runs (244 to 245 atoms): 43 to 704 s each on 16 vCPUs (AMD EPYC, Intel Xeon).", "search of the defect's forms with the learned potential PET-MAD, 2 runs (245 atoms): 371 to 394 s each on 16 vCPUs (AMD EPYC).", "r²SCAN single point with a search for lower states in our DFT code, 6 runs (244 to 245 atoms): 87 to 289 s each on 16 vCPUs (AMD EPYC, Intel Xeon).", "r²SCAN rough single points on the proposed forms in our DFT code, 4 runs (245 atoms): 62 to 142 s each on 16 vCPUs (AMD EPYC, AMD EPYC 9R45, Intel Xeon).", "relaxations with a learned potential, and not DFT, 6 runs (245 atoms): 6 to 11 s each on one shared H100.", "r²SCAN relaxation in our DFT code, 2 runs (245 atoms): 11 to 15 s each on one H100.", "HSE06 relaxation in our DFT code, 4 runs (244 to 245 atoms): 251 to 1,054 s each on 16 vCPUs (AMD EPYC, AMD EPYC 9755, Intel Xeon).", "HSE06 single point with a search for lower states in our DFT code (244 atoms): 364 s on 32 vCPUs (AMD EPYC).", "HSE06 single point with a search for lower states in our DFT code, 5 runs (245 atoms): 29 to 38 s each on one H100.", "HISS single point with a search for lower states in our DFT code, 3 runs (245 atoms): 45 to 49 s each on one H100.", "HISS single point with a search for lower states in our DFT code (244 atoms): 365 s on 32 vCPUs (AMD EPYC).", "TASK single point with a search for lower states in our DFT code, 3 runs (245 atoms): 11 to 15 s each on one H100.", "TASK single point with a search for lower states in our DFT code (244 atoms): 93 s on 16 vCPUs (AMD EPYC).", "HSE06 relaxation in our DFT code (488 atoms): 35 s on one H200.", "HSE06 relaxation in our DFT code, 3 runs (489 atoms): 31 to 59 s each on one H100."]}